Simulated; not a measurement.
{"material": "amorphous HfSiO₄", "defect": "La in place of Hf", "method": "These results are calculated by density functional theory, in the hybrid HSE06 unless a key names another functional. The film is modelled by 6 periodic cells, with no surface, which were chosen from 8 for a low energy, a wide gap and few dangling bonds. First the learned potential PET-MAD-S 1.6 quenched them from the melt at about 70 K/ps, with springs to keep hot anions from pairing. r²SCAN then aged each by keeping whichever of over 100 local disturbances lowered it, and r²SCAN+rVV10 relaxed it to zero stress. Plain r²SCAN then relaxed its atoms once more. Each site is a random Hf atom of a cell. The film only relaxes about the defect, and isn't melted or annealed with it, so an impurity that was there during growth may be bonded otherwise. Our plane-wave PAW DFT code relaxed each charge at fixed volume and spin, first in r²SCAN (500 eV) from distorted starts and from the neighbouring charges' structures, and then in HSE06 (450 eV) from the best of those, at Γ. Spin–orbit coupling and zero-point motion are left out. Charged cells have Kumagai and Oba's correction, and vertical levels that of Gake et al., both in our own code, with the film's dielectric constants from perturbation theory in r²SCAN, at Γ in one to three of its cells.", "known_error": "In our tests, mostly on vacancies, H and main-group guests in oxides and nitrides, a site's thermodynamic level in HSE06 moved by 0.05 eV in VASP at the same structures (root mean square), by 0.2 in a cell four times as large, and by 0.2 with 60% more starts, which moved a mean of six sites by 0.1. Most hardly moved, and a few by 1 eV or more. Those starts moved HSE06's vertical levels by 0.4 eV, and formation energies in both HSE06 and r²SCAN by 0.2, apart from two sites in Si₃N₄. Where we compared them, HSE06's gaps of such cells lay from about 1.5 eV under measured ones (SiO₂ and AlN) to about 1 over (Nb₂O₅), so whether a level near an edge is in a real film's gap isn't settled.", "check_against_measurements": "In HSE06, eleven vertical levels in amorphous oxides were 0.9 eV from measured absorption, photoemission and detrapping energies (root mean square), which misses our bar of 0.6, though an absorption also has the attraction that these leave out. The error in a change was 1.2 eV, against 2.1 for predicting none. HSE06's thermodynamic levels in two silicate glasses failed against redox potentials in melts: under 80% of pairs were in order, and changes were worse than predicting none. A melt compensates each charge and these cells don't, and the errors follow the defect's charge, by about 1 eV for each unit.", "definitions": "A level is the Fermi level at which two relaxed charges are equal in energy, whatever barrier lies between them. A vertical level keeps the atoms of its first charge, and has no attraction between electron and hole. Each method's edges are its own highest filled and lowest empty levels of the same cell with nothing added. They can be tail states, and they and the film's own traps can lie on the miscoordinated atoms that a fast quench leaves. U is the level at which a charge gains an electron less that at which it loses one. It is given only at sites where every carrier is on or beside the defect, and the spin on the La changes in both steps with no bond between anions made or broken, so its mean needn't be the difference of the mean levels. A carrier counts as spread if under about half of it lies in a sphere of 15 atoms' volume. So small a cell can't hold a shallow, hydrogen-like state. A state with no unpaired electron is spin-restricted. Each method has its own state of each charge, which is the lowest that it found, except that one with a spread carrier has to be 0.7 eV lower to count, and one with a carrier trapped elsewhere 0.5 eV. Charges that weren't tried can be lower, as the film itself can trap further carriers. A bond is any contact within 0.45 Å of the covalent radii's sum that no third atom bridges at over 80°. Formation energies have the Fermi level at the method's own valence edge, and exchange atoms with double hcp La and hcp Hf. They leave out what the glass itself gained, where undoing the defect shows a gain. If the La held all the change, its formal valence would be the charge plus 4. An atom's spin or share is that in its Voronoi cell.", "charges_tried": ["0", "−1"], "site": "1 of 6", "place_angstrom": [2.67, 8.62, 6.15], "bonds_of_the_Hf_that_was_there_in_r2scan": "O at 2.08, O at 2.09, O at 2.12, O at 2.14, O at 2.14, O at 2.21, O at 2.37, O at 2.40 Å", "the_host_cells_atoms_by_number_of_bonds_in_r2scan": {"Hf": {"5": 2, "6": 12, "7": 2, "8": 2}, "O": {"2": 36, "3": 31, "4": 5}, "Si": {"4": 17, "5": 1}}, "structure_before_relaxing_made_from_the_r2scan_host": {"lattice_angstrom": [[11.572, 0.355, 0.356], [0.357, 11.033, -0.283], [0.352, -0.285, 11.253]], "positions_angstrom": {"Hf1": [3.25, 3.2, 6.67], "Hf2": [8.77, 5.44, 6.01], "Hf3": [0.59, 6.2, 6.61], "Hf4": [2.84, 6.57, 9.41], "Hf5": [0.67, 9.71, -0.12], "Hf6": [3.5, 2.41, 3.36], "Hf7": [0.32, 1.63, 1.77], "Hf8": [6.57, 3.13, 6.55], "Hf9": [3.47, 0.75, 0.31], "Hf10": [0.49, 3.52, 4.79], "Hf11": [5.27, 6.72, 6.67], "Hf12": [10.59, 7.65, 10.1], "Hf13": [1.68, 0.74, 9.2], "Hf14": [11.48, 4.37, 10.07], "Hf15": [1.31, 0.48, 5.88], "Hf16": [6.05, 4.79, 9.26], "Hf17": [9.54, 1.51, 6.75], "O18": [0.95, 11.45, 3.17], "O19": [2.25, 2.2, 5.0], "O20": [1.36, 9.3, 1.7], "O21": [9.23, 7.22, 6.86], "O22": [10.44, 0.63, 1.52], "O23": [2.72, 4.37, 1.02], "O24": [3.57, 7.61, -0.39], "O25": [12.03, 2.6, 9.55], "O26": [6.79, 7.86, 6.3], "O27": [2.51, 6.87, 7.48], "O28": [1.27, 7.74, 10.05], "O29": [8.77, 8.81, 4.76], "O30": [7.35, 1.3, 6.93], "O31": [4.82, 6.25, 8.56], "O32": [0.79, 5.78, 1.98], "O33": [4.19, 7.6, 5.08], "O34": [7.98, 6.93, 1.69], "O35": [8.7, 7.55, 10.51], "O36": [-0.24, 2.93, 3.08], "O37": [8.14, 6.01, 4.29], "O38": [10.87, 5.4, 5.78], "O39": [4.35, 8.7, 7.47], "O40": [11.38, 2.32, 6.17], "O41": [5.96, 10.83, 7.88], "O42": [2.33, 1.64, 7.45], "O43": [4.88, 3.63, 7.69], "O44": [1.59, -0.82, 7.57], "O45": [10.54, 9.04, 8.75], "O46": [7.94, 2.31, 10.97], "O47": [0.63, 8.27, 6.69], "O48": [7.37, 4.51, 2.29], "O49": [1.61, 0.21, 11.35], "O50": [9.88, 5.38, 2.55], "O51": [4.13, 5.16, 5.46], "O52": [1.75, 9.58, 4.54], "O53": [8.53, -0.8, 2.84], "O54": [9.13, 0.39, 5.13], "O55": [3.86, 10.68, 9.33], "O56": [8.26, 9.83, 7.06], "O57": [7.31, 3.33, 8.68], "O58": [2.26, 4.65, 9.83], "O59": [8.8, 3.46, 6.42], "O60": [4.78, 4.02, 10.45], "O61": [3.35, 6.24, 2.9], "O62": [3.01, 2.12, 10.37], "O63": [1.59, 4.37, 6.51], "O64": [11.44, 6.11, 8.83], "O65": [4.05, 9.95, 0.64], "O66": [9.31, 1.62, 8.73], "O67": [11.15, 5.99, 11.46], "O68": [11.04, 9.53, 3.81], "O69": [12.18, 10.65, 9.55], "O70": [4.76, 1.98, 5.74], "O71": [7.08, 1.96, 2.25], "O72": [11.33, 11.1, 6.94], "O73": [7.05, 5.64, 10.69], "O74": [2.15, 4.15, 3.54], "O75": [9.59, 4.01, 9.84], "O76": [5.38, 1.24, 0.36], "O77": [3.33, -0.32, 5.83], "O78": [6.33, 10.63, 5.29], "O79": [10.3, 9.41, 0.4], "O80": [6.86, 3.3, 4.59], "O81": [6.02, 8.14, 0.68], "O82": [4.99, 3.48, 2.77], "O83": [5.7, 8.91, 9.7], "O84": [4.37, 0.65, 3.6], "O85": [2.46, 1.77, 1.84], "O86": [7.9, 0.17, 0.53], "O87": [1.85, 6.72, 5.0], "O88": [11.48, 3.96, 0.87], "O89": [6.81, 5.27, 6.91], "Si90": [6.59, 3.31, 3.01], "Si91": [7.07, 10.86, 6.71], "Si92": [3.26, 3.67, 10.72], "Si93": [2.26, 5.2, 2.3], "Si94": [9.12, -0.37, 1.41], "Si95": [0.91, 9.81, 3.16], "Si96": [11.12, 5.43, 1.56], "Si97": [4.96, 9.76, 8.54], "Si98": [8.31, 8.41, 6.26], "Si99": [9.52, 10.05, 4.04], "Si100": [4.74, 8.7, -0.11], "Si101": [7.26, 7.19, 0.26], "Si102": [11.75, 9.94, 8.05], "Si103": [6.94, 1.49, 0.7], "Si104": [8.58, 2.77, 9.56], "Si105": [3.35, 6.29, 4.53], "Si106": [4.61, 0.39, 5.17], "Si107": [8.31, 5.74, 2.7], "La108": [2.67, 8.62, 6.15]}}, "gap_in_hse06_ev": 5.88, "gap_in_r2scan_ev": 4.72, "levels": [{"charges": "0/−1", "above_valence_edge_in_hse06_ev": 1.44, "below_conduction_edge_in_hse06_ev": 4.44, "above_valence_edge_in_r2scan_ev": 0.79, "notes_on_hse06": ["Here the spin changes on the atoms beside the La, and hardly on the La itself."]}], "vertical_levels": [{"from_charge": "0", "to_charge": "−1", "above_valence_edge_in_hse06_ev": 3.31, "below_conduction_edge_in_hse06_ev": 2.57}], "states_in_hse06": [{"charge": "0", "unpaired_electrons": 1, "carriers": "on or beside the defect", "lowest_of_the_charges_tried_at_fermi_levels": "below 1.44 eV", "formation_energy_in_r2scan_ev": 2.18, "bonds_of_the_added_La": "O at 2.35, O at 2.40, O at 2.41, O at 2.42, O at 2.45, O at 2.48, O at 2.48, O at 2.68 Å", "atoms_with_most_spin": [{"atom": "O44", "spin": 0.62, "from_the_added_atom_angstrom": 2.4, "bonds": "Hf at 2.13, Hf at 2.14, La at 2.41 Å"}, {"atom": "O69", "spin": 0.3, "from_the_added_atom_angstrom": 3.9, "bonds": "Si at 1.68, Hf at 2.14, Hf at 2.43 Å"}], "other_minima": [{"uncorrected_energy_over_this_in_hse06_ev": 0.15, "unpaired_electrons": 1, "carriers": "some trapped elsewhere in the film"}, {"uncorrected_energy_over_this_in_hse06_ev": 0.28, "unpaired_electrons": 1}], "unpaired_electrons_tried_in_either_method": [1], "starts": {"HSE06": 3, "r²SCAN": 13}, "largest_force_ev_per_angstrom": 0.016, "relaxed_positions_of_atoms_that_moved_over_0.15_angstrom": {"Hf2": [8.86, 5.48, 6.14], "Hf3": [0.62, 6.11, 6.73], "Hf4": [2.99, 6.38, 9.47], "Hf5": [1.27, 9.32, -0.13], "Hf6": [3.47, 2.7, 3.33], "Hf7": [0.15, 1.74, 1.59], "Hf11": [5.56, 6.9, 6.92], "Hf14": [11.32, 4.33, 10.08], "Hf15": [1.33, 0.58, 6.03], "O18": [0.67, 11.29, 2.57], "O20": [1.55, 8.99, 1.77], "O21": [9.44, 7.36, 6.68], "O22": [10.16, 1.16, 1.18], "O24": [3.22, 8.25, -0.55], "O25": [11.96, 2.5, 9.82], "O26": [6.98, 7.95, 6.23], "O27": [2.54, 6.55, 7.64], "O28": [1.21, 7.37, 10.07], "O29": [8.75, 8.87, 4.53], "O30": [7.38, 1.33, 6.73], "O31": [5.06, 6.54, 8.83], "O32": [0.74, 6.0, 1.74], "O33": [4.45, 6.78, 5.26], "O34": [7.69, 6.85, 1.89], "O35": [8.68, 7.61, 10.82], "O36": [-0.47, 2.78, 3.13], "O37": [8.06, 5.89, 4.44], "O39": [4.67, 8.75, 7.51], "O41": [6.18, 10.87, 7.93], "O42": [2.27, 1.76, 7.55], "O43": [4.87, 4.12, 7.46], "O44": [1.9, -0.65, 7.67], "O45": [10.36, 9.07, 8.82], "O48": [7.59, 4.33, 2.38], "O49": [1.69, 0.03, 11.33], "O50": [9.88, 5.63, 2.69], "O51": [3.75, 4.32, 4.87], "O52": [1.66, 9.96, 4.44], "O53": [8.82, -0.69, 2.66], "O54": [9.33, 0.33, 5.06], "O55": [4.01, 10.79, 9.37], "O56": [8.42, 9.94, 6.86], "O57": [7.08, 3.15, 8.73], "O58": [1.89, 4.59, 9.87], "O60": [4.3, 4.58, 10.13], "O63": [1.48, 4.27, 6.6], "O64": [11.2, 6.1, 8.84], "O65": [4.2, 10.09, 0.83], "O66": [9.18, 1.5, 8.67], "O67": [10.84, 5.95, 11.43], "O68": [11.11, 9.34, 3.76], "O69": [12.52, 10.33, 9.34], "O70": [4.82, 1.94, 6.15], "O74": [1.77, 4.15, 3.3], "O75": [9.47, 3.93, 9.62], "O79": [10.68, 9.64, 0.32], "O80": [6.65, 3.23, 4.57], "O81": [5.74, 7.89, 0.64], "O82": [5.06, 3.47, 2.49], "O83": [5.84, 9.08, 9.84], "O84": [4.44, 1.02, 3.75], "O86": [7.89, 0.06, 0.42], "O87": [1.91, 6.44, 5.05], "O88": [11.35, 4.08, 0.94], "O89": [7.03, 5.41, 7.25], "Si92": [3.04, 3.74, 10.68], "Si93": [2.09, 5.29, 2.2], "Si94": [9.3, -0.19, 1.21], "Si96": [10.99, 5.56, 1.55], "Si97": [5.13, 9.87, 8.62], "Si98": [8.48, 8.51, 6.07], "Si99": [9.66, 10.04, 3.88], "Si100": [4.7, 8.87, -0.08], "Si101": [7.16, 7.12, 0.38], "Si102": [11.58, 9.78, 8.06], "Si104": [8.47, 2.65, 9.51], "Si105": [3.33, 5.85, 4.51], "Si106": [4.63, 0.55, 5.27], "Si107": [8.27, 5.7, 2.85], "La108": [2.86, 8.57, 5.91]}}, {"charge": "−1", "unpaired_electrons": 0, "lowest_of_the_charges_tried_at_fermi_levels": "above 1.44 eV", "formation_energy_in_r2scan_ev": 2.97, "correction_included_in_hse06_ev": 0.11, "bonds_of_the_added_La": "O at 2.30, O at 2.37, O at 2.37, O at 2.40, O at 2.45, O at 2.51, O at 2.52, O at 2.70 Å", "unpaired_electrons_tried_in_either_method": [0], "starts": {"HSE06": 2, "r²SCAN": 9}, "largest_force_ev_per_angstrom": 0.032, "relaxed_positions_of_atoms_that_moved_over_0.15_angstrom": {"Hf3": [0.64, 6.09, 6.74], "Hf4": [2.98, 6.39, 9.5], "Hf5": [1.13, 9.37, -0.2], "Hf6": [3.49, 2.69, 3.35], "Hf7": [0.18, 1.72, 1.63], "Hf11": [5.56, 6.9, 6.92], "Hf14": [11.33, 4.31, 10.08], "O18": [0.82, 11.43, 2.78], "O20": [1.51, 9.13, 1.72], "O21": [9.39, 7.32, 6.75], "O22": [10.24, 0.98, 1.34], "O24": [3.2, 8.28, -0.56], "O25": [11.97, 2.48, 9.8], "O26": [6.97, 7.96, 6.24], "O27": [2.57, 6.5, 7.65], "O28": [1.2, 7.37, 10.04], "O29": [8.81, 8.83, 4.6], "O30": [7.37, 1.32, 6.75], "O31": [5.07, 6.54, 8.83], "O32": [0.74, 5.98, 1.75], "O33": [4.47, 6.76, 5.25], "O34": [7.68, 6.85, 1.86], "O35": [8.63, 7.57, 10.73], "O36": [-0.49, 2.82, 3.12], "O37": [8.07, 5.9, 4.42], "O39": [4.66, 8.75, 7.52], "O41": [6.15, 10.88, 7.92], "O43": [4.85, 4.04, 7.51], "O47": [0.71, 8.14, 6.84], "O48": [7.6, 4.33, 2.38], "O49": [1.72, 0.08, 11.37], "O50": [9.88, 5.65, 2.67], "O51": [3.76, 4.3, 4.89], "O52": [1.63, 9.83, 4.46], "O53": [8.63, -0.76, 2.68], "O54": [9.23, 0.35, 5.03], "O56": [8.4, 9.94, 6.9], "O57": [7.08, 3.15, 8.73], "O58": [1.88, 4.59, 9.88], "O60": [4.29, 4.61, 10.16], "O63": [1.48, 4.22, 6.61], "O64": [11.2, 6.05, 8.82], "O65": [4.24, 10.11, 0.84], "O66": [9.17, 1.51, 8.68], "O67": [10.86, 5.94, 11.41], "O68": [11.07, 9.46, 3.64], "O69": [12.38, 10.38, 9.6], "O70": [4.82, 1.92, 6.12], "O73": [7.09, 5.48, 10.76], "O74": [1.78, 4.13, 3.31], "O75": [9.47, 3.94, 9.63], "O79": [10.56, 9.51, 0.37], "O80": [6.66, 3.23, 4.57], "O81": [5.71, 7.87, 0.61], "O82": [5.07, 3.5, 2.5], "O83": [5.83, 9.1, 9.84], "O84": [4.48, 1.01, 3.72], "O87": [1.92, 6.41, 5.06], "O88": [11.35, 4.06, 0.94], "O89": [6.99, 5.38, 7.21], "Si92": [3.03, 3.73, 10.68], "Si93": [2.09, 5.26, 2.21], "Si94": [9.24, -0.29, 1.26], "Si96": [10.99, 5.55, 1.54], "Si97": [5.12, 9.86, 8.61], "Si98": [8.48, 8.5, 6.14], "Si99": [9.59, 10.05, 3.87], "Si100": [4.68, 8.88, -0.08], "Si101": [7.14, 7.1, 0.34], "Si104": [8.48, 2.67, 9.51], "Si105": [3.34, 5.82, 4.53], "Si106": [4.63, 0.52, 5.23], "La108": [2.86, 8.56, 5.94]}}]}